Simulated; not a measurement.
{"formula": "RbMg(SO4)2", "space_group": "P-3", "property": "band gap", "method": {"name": "HSE06, without phonons or spin–orbit coupling", "program": "dft", "known_error": "In our tests HSE06 and r²SCAN disagreed on which magnets are half-metals, as on Co₂MnSi and Co₂FeSi, and we have no test of one spin's gap against measurement."}, "notes": ["HSE06 exaggerates a metal's splitting of the spins, and can make a half-metal of one that really has no such gap, or no moments.", "The calculation keeps the crystal's symmetry, so it could miss a gap that needs orbitals or charges to order, or atoms to pair.", "The remaining notes are on the crystal's structure and ground state.", "Without a U, r²SCAN can turn an insulating oxide or halide with moments into a metal.", "r²SCAN can give a metal moments that are too large, or that the real one lacks, and can choose the wrong order."], "caution": "The crystal's structure or ground state is in some doubt; see the notes after the results.", "values": {"band_gap_eV": 0.0, "gap_of_one_spin_eV": 8.23, "sizes_of_the_largest_moments_within_atomic_spheres_μB": {"O": 0.15}}, "structure": {"cell": {"a": 5.094, "c": 7.929}, "sites": [["Rb", "1a", 0, 0, 0], ["Mg", "1b", 0, 0, 0.5], ["S", "2d", "1/3", "2/3", 0.2863], ["O", "2d", "1/3", "2/3", 0.1006], ["O", "6g", 0.1078, 0.3618, 0.3458]], "relaxed_in": "r²SCAN", "starting_structure": "a calculated one from the Alexandria database"}, "ground_state": {"method": "r²SCAN", "program": "dft", "energy_above_hull_meV_per_atom": 71, "band_gap_eV": 0.0, "magnetic_order": "ferromagnetic", "kind_of_order_is_decided_in_this_method": false}, "notes_on_the_results": {"notes": ["It is a half-metal in HSE06: the majority spin has a gap of 8.23 eV, with the Fermi level about 0.7 eV above the gap's lower edge.", "In r²SCAN it is a half-metal too.", "The remaining notes are on the crystal's structure and ground state.", "The magnetic order is undecided, since a rougher run with opposed spins, which are slight within the atomic spheres, ended near or below parallel spins and wasn't followed up.", "The ground state's Fermi level lies about 0.2 eV below a gap of about 6.6 eV, with 1 hole between them for every 12 atoms."]}, "run_times": {"this_property": ["HSE06 single point with band energies (12 atoms, 81 k-points, bands at 8 k-points, spin-polarised): 53 s on 16 vCPUs (Intel Xeon)."]}}